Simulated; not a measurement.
{"formula": "NiV2O6", "space_group": "Pbcn", "property": "band gap and magnetic moments under pressure", "method": {"name": "r²SCAN+U (U = 2.4 eV on Ni and 1 eV on V), from cells of slightly less and more volume with the shape and atoms relaxed, at 0 K", "program": "dft", "known_error": "In our tests of r²SCAN on nine mostly stiff crystals without moments, the gap's dE/d ln V was on average 1.0 eV from the measured one and its dE/dP 7 meV per GPa, though a soft crystal's error per GPa can be many times that, and those tests say nothing of a magnet's slopes."}, "notes": ["The remaining notes are on the crystal's structure and ground state.", "In our tests on oxides of divalent Mn or Ni, the gap in r²SCAN with a U was mostly too narrow, by up to 1.8 eV.", "r²SCAN+U can choose the wrong magnetic order, or give one to a crystal that really has none."], "caution": "Some of these results are doubtful; see the notes after them.", "structure": {"cell": {"a": 13.381, "b": 5.531, "c": 4.788}, "sites": [["Ni", "4c", 0, 0.1622, 0.25], ["V", "8d", 0.1618, 0.319, 0.7441], ["O", "8d", 0.0829, 0.1254, 0.9004], ["O", "8d", 0.0966, 0.3944, 0.4389], ["O", "8d", 0.2463, 0.367, 0.0913]], "relaxed_in": "r²SCAN+U (U = 2.4 eV on Ni and 1 eV on V)", "starting_structure": "a calculated one from the Materials Cloud three-dimensional crystals database, as copied in the data set Massive Atomic Diversity"}, "values": {"gap_slope_with_pressure_meV_per_GPa": -16.7, "gap_slope_with_log_volume_eV": 2.82, "least_direct_gap_slope_with_log_volume_eV": null, "log_moment_slope_with_log_volume": -0.09, "hydrostatic_bulk_modulus_GPa": 168}, "ground_state": {"method": "r²SCAN+U", "program": "dft", "energy_above_hull_meV_per_atom": 7, "band_gap_eV": 2.14, "magnetic_order": "ferromagnetic", "kind_of_order_is_decided_in_this_method": false}, "notes_on_the_results": {"notes": ["With 2% less and more volume (steps of 0.02 in ln V), and the shape and atoms relaxed, in the same magnetic order, the pressure changes by +3.56 and −3.18 GPa, which is a bulk modulus of 168 GPa. Each 1% of volume changes a by 0.34%, b by 0.38% and c by 0.28%.", "The r²SCAN+U gap changes by −57 meV when squeezed and by +56 meV when stretched, so dE/d ln V is 2.82 eV and dE/dP is −16.7 meV per GPa.", "The least direct gap changes by −52 meV when squeezed and by +17 meV when stretched. Those make no single slope. The squeezed side alone gives a dE/d ln V of 2.60 eV and the stretched side 0.85, and neither counts as a result.", "The integral of the spin density's size, which is 0.23 μB per atom, changes by +0.20% when squeezed and by −0.18% when stretched, so d ln m/d ln V is −0.09. The net moment doesn't change.", "The remaining notes are on the crystal's structure and ground state.", "The crystal lies 7 meV per atom above another structure of this formula, a measured one (COD 2002496) in space group P-1.", "The magnetic order is undecided, since the lowest states are too close to rank with confidence."]}, "run_times": {"this_property": ["r²SCAN+U relaxation in a fixed cell, 6 runs (36 atoms, 120 k-points, spin-polarised): from 54 s (3 steps) to 3.6 min (6 steps) on 16 vCPUs, summing to 11 min.", "r²SCAN+U single point with band energies, 3 runs (36 atoms, 120 k-points, spin-polarised): from 46 s (bands at 40 k-points) to 48 s (bands at 39 k-points) on 16 vCPUs (AMD EPYC), summing to 2.3 min.", "Together these used 3.6 vCPU-hours."]}}